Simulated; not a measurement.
{"formula": "BaMnSe2", "space_group": "P2_1/c", "property": "altermagnetism and spin splitting", "method": {"name": "r²SCAN+rVV10", "program": "dft", "known_error": "Its classing of a given order agreed with a second analysis for all 137 antiferromagnets in our tests, and r²SCAN overstated the largest splitting by 40% in the one metal that we set against photoemission (Yang et al., arXiv:2405.12575)."}, "notes": ["These values belong to the calculated collinear order, which may well not be the real one, and another order would have others.", "In the calculated order, spins are opposed in all of the Mn–Mn pairs at 3.98 Å and in none at 4.80 Å. The real crystal's pattern can be another.", "The remaining notes are on the crystal's structure and ground state.", "Without a U, the gap in r²SCAN+rVV10 of a compound with moments on an open d shell can be several times too narrow.", "r²SCAN+rVV10 can choose the wrong magnetic order, or give one to a crystal that really has none."], "caution": "Some of these results are doubtful; see the notes after them.", "structure": {"cell": {"a": 7.527, "b": 8.22, "c": 7.559, "beta": 98.24}, "sites": [["Ba", "4e", 0.1866, 0.0783, 0.3025], ["Mn", "4e", 0.338, 0.674, 0.2777], ["Se", "4e", 0.125, 0.7287, 0.5037], ["Se", "4e", 0.4177, 0.1122, 0.7152]], "relaxed_in": "r²SCAN+rVV10", "starting_structure": "a calculated one from the Alexandria database"}, "values": {"is_altermagnet": true, "largest_spin_moment_within_a_sphere_μB": 4.18, "wave_type": "d", "mean_splitting_in_the_top_1_eV_of_filled_states_eV": 0.033, "mean_splitting_in_the_bottom_1_eV_of_empty_states_eV": 0.031, "largest_splitting_in_those_filled_states_eV": 0.173, "is_clearly_below_other_sorts_of_order": false, "best_other_order_less_best_altermagnet_meV_per_magnetic_atom": -0.1}, "ground_state": {"method": "r²SCAN+rVV10", "program": "dft", "energy_above_hull_meV_per_atom": 41, "magnetic_order": "antiferromagnetic"}, "notes_on_the_results": {"notes": ["It is an altermagnet, of d-wave type. No translation or inversion takes one spin's atoms to the other's, but a twofold screw rotation does. So the two spins' bands are split, with a sign that changes across two surfaces through Γ. Of the orders that were searched, the best that isn't an altermagnet lies within 0.5 meV per Mn of it, which is too close to rank. That compares the best order of each sort on the structure and k-points of the search's rougher runs, and so leaves out what each gains by relaxing. An order that alternates from cell to cell is no altermagnet. For each of the 7 distinct ways to double the cell, the one that is most like this order was also run, with no atom moved from this order's own relaxed structure. The lowest of those, which alternates across the (100) planes, lies within 0.5 meV per Mn of it, which is too close to rank. The energy that is given for the best other order counts the lowest of the doubled cells too.", "The splittings leave out spin–orbit coupling, and are between each band and the same band of the other spin at its k-point. A mean splitting is over a mesh of 251 k-points that is skewed to keep off the planes where symmetry allows no splitting. The largest splitting found in the top 1 eV of the filled states is 0.17 eV, between −1.16 and −0.99 eV from the valence top, at a point near k = (0.29, 0.17, −0.21). Bands are paired in order of energy, which understates a splitting where they cross. Here k is in the reciprocal axes of the conventional cell."]}, "run_times": {"this_property": ["r²SCAN+rVV10 single point with band energies (16 atoms, 90 k-points, bands at 125 k-points, spin-polarised): 77 s on 16 vCPUs (AMD EPYC).", "r²SCAN+rVV10 single point, 8 runs (spin-polarised): from 15 s (16 atoms, 48 k-points) to 40 s (32 atoms, 24 k-points) on 16 vCPUs (AMD EPYC), summing to 4.2 min.", "Together these used 87 vCPU-minutes."]}}